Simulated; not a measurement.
{"material": "monolayer GaS on Os(10-10)", "family": "contacts to monolayer semiconductors", "design": {"channel": "GaS", "contact": "Os", "face": "(10-10)"}, "system": "monolayer GaS on Os(10-10)", "channel": "GaS", "contact": "Os", "contact_structure": "hcp", "contact_face": "(10-10)", "method": "One unstrained sheet on a slab of the contact, relaxed in r²SCAN+rVV10 by our DFT code, with 0.1 eV of Gaussian smearing, from a structure that the learned potential PET-MAD had chosen and relaxed. The free sheet's HSE06 band edges, with spin–orbit shifts from r²SCAN in VASP, are placed by the electrostatic potential at the sheet's innermost atoms. The values are the cells' weighted mean.", "check_against_measurements": {"summary": "Against published spectra of 18 monolayers on clean conductors (such as those of Bruix et al.), hole barriers were 0.20 eV off (root mean square, and 0.64 at worst), and the change from one channel to another 0.13 eV off, while three monolayer transistors' electron barriers (Xing et al. and Liu et al.) were 0.16 to 0.63 eV under the calculated ones. The change from one contact to another is much less sure: in those spectra it was 0.23 eV off, no better than predicting no change (0.20), and in devices, mostly of thicker flakes that were calculated as one sheet, it was 0.34 eV off against 0.42, a gain that rests on one laboratory's series, with only 5 of 14 large calculated changes measured at half their size or more. One more measured contact gave no result, as its relaxation didn't settle. A later comparison, with one spectrum each of MoSSe, WSSe, PtTe₂, phosphorene, arsenene and PbI₂ (such as that of Sakano et al.), was worse: their hole barriers were 0.38 eV off (0.73 for phosphorene), and a change of channel 0.41 eV, against 0.73 for predicting none. Beyond those, only the dichalcogenides of Mo and W, PtSe₂, InSe and GaSe were compared. The other properties, the metallic compounds and most of the other contacts weren't.", "properties": {"electron barrier": {"bar": "missed, with an error of 0.23 eV in a change of contact in spectra, against 0.20 for predicting no change, though it met the bar in devices and, over all the spectra, for a change of channel", "least_change_taken_as_resolved": "0.45 eV"}, "hole barrier": {"bar": "missed, with an error of 0.23 eV in a change of contact in spectra, against 0.20 for predicting no change, though it met the bar in devices and, over all the spectra, for a change of channel", "least_change_taken_as_resolved": "0.45 eV"}}, "failed": {"a barrier's change between two contacts, against spectra": "an error in a change of 0.23 eV, against a bar of 0.40 and 0.20 for predicting no change, though it beat that against devices"}}, "limits": "This is an ideal, clean and static contact to an undoped sheet, unlike a metal that is evaporated straight onto one. The free sheet's edges are moved rigidly, which leaves out the contact's screening of the gap and the mixing of their states. Barriers read from transistors can be far lower. Only pure Fe, Co and Ni have spin, and no charge density wave is looked for. The sheet can shift one thin slab's work function by up to about 0.3 eV.", "caution": "Some of these results are doubtful; see the notes after them.", "definitions": "The electron barrier is the sheet's conduction edge less the Fermi level, and the hole barrier the Fermi level less its valence edge. The spacing is between the two facing planes of atoms. The work of separation parts the two without letting either relax.", "free_sheet": {"structure": "GaSe type", "lattice_A": [3.576, 3.576], "ionisation_energy_eV": 6.808, "electron_affinity_eV": 3.534}, "values": {"electron_barrier_eV": 1.006, "hole_barrier_eV": 2.269, "work_function_of_slab_underside_eV": 5.132, "vacuum_level_change_on_adding_sheet_eV": -0.619, "rigid_work_of_separation_J_per_m2": 1.687, "spacing_between_outer_planes_A": 2.124}, "cells": [{"contact_thickness": "8 planes", "contact_strains": [0.0305, 0.0148], "area_A2": 110.74, "weight": 0.5, "values": {"electron_barrier_eV": 0.846, "hole_barrier_eV": 2.428, "work_function_of_slab_underside_eV": 5.145, "vacuum_level_change_on_adding_sheet_eV": -0.772, "rigid_work_of_separation_J_per_m2": 1.258, "spacing_between_outer_planes_A": 2.204}, "largest_force_eV_per_A": 0.022, "structure_from_learned_potential": {"cell_A": [[-7.152, 0.0, 0.0], [-1.788, -15.484, 0.0], [0.0, 0.0, 28.624]], "symbols": ["Ga", "Ga", "S", "S", "Ga", "Ga", "S", "S", "Ga", "Ga", "S", "S", "Ga", "Ga", "S", "S", "Ga", "Ga", "S", "S", "Ga", "Ga", "S", "S", "Ga", "Ga", "S", "S", "Ga", "Ga", "S", "S", "Ga", "Ga", "S", "S", "Ga", "Ga", "S", "S", "Os", "Os", "Os", "Os", "Os", "Os", "Os", "Os", "Os", "Os", "Os", "Os", "Os", "Os", "Os", "Os", "Os", "Os", "Os", "Os", "Os", "Os", "Os", "Os", "Os", "Os", "Os", "Os", "Os", "Os", "Os", "Os", "Os", "Os", "Os", "Os", "Os", "Os", "Os", "Os", "Os", "Os", "Os", "Os", "Os", "Os", "Os", "Os", "Os", "Os", "Os", "Os", "Os", "Os", "Os", "Os", "Os", "Os", "Os", "Os", "Os", "Os", "Os", "Os", "Os", "Os", "Os", "Os", "Os", "Os", "Os", "Os"], "positions_A": [[-12.958, -26.498, 20.489], [-12.952, -26.524, 18.024], [-12.911, -24.4, 21.502], [-12.819, -24.45, 16.895], [-9.38, -26.488, 20.571], [-9.444, -26.515, 18.137], [-9.337, -24.39, 21.584], [-9.386, -24.593, 16.825], [-11.094, -23.392, 20.423], [-11.025, -23.389, 17.957], [-11.096, -21.294, 21.426], [-10.901, -21.344, 16.749], [-12.868, -20.294, 20.286], [-12.753, -20.314, 17.805], [-12.909, -18.244, 21.394], [-12.864, -18.179, 16.72], [-7.57, -23.441, 20.395], [-7.55, -23.52, 17.919], [-7.498, -21.326, 21.391], [-7.397, -21.468, 16.827], [-9.292, -20.289, 20.346], [-9.196, -20.268, 17.892], [-9.363, -18.218, 21.408], [-9.326, -18.199, 16.786], [-11.146, -17.146, 20.333], [-11.109, -17.1, 17.846], [-11.226, -15.156, 21.541], [-11.277, -14.937, 16.813], [-7.556, -17.173, 20.392], [-7.604, -17.164, 17.928], [-7.609, -15.156, 21.568], [-7.831, -15.109, 16.848], [-9.414, -14.097, 20.548], [-9.509, -14.068, 18.107], [-9.4, -12.03, 21.624], [-9.391, -12.052, 16.99], [-5.859, -14.098, 20.456], [-5.962, -14.101, 17.967], [-5.794, -12.053, 21.597], [-5.892, -12.008, 16.942], [-1.148, -10.247, 14.609], [-3.969, -13.826, 14.592], [-0.692, -5.225, 14.56], [-3.436, -8.648, 14.577], [-6.127, -12.031, 14.58], [0.102, 0.057, 14.572], [-2.829, -3.434, 14.526], [-5.59, -6.831, 14.577], [-4.93, -1.732, 14.531], [-8.632, -12.876, 13.874], [-2.455, -0.874, 13.853], [-8.066, -7.741, 13.849], [-3.65, -11.212, 13.867], [-6.418, -14.624, 13.858], [-7.45, -2.582, 13.914], [-3.125, -6.03, 13.854], [-5.864, -9.449, 13.861], [-5.302, -4.291, 13.853], [-7.251, -11.183, 12.332], [-2.881, -14.624, 12.332], [-6.655, -6.022, 12.332], [-2.285, -9.463, 12.332], [-5.066, -12.904, 12.332], [-6.059, -0.86, 12.332], [-1.689, -4.301, 12.332], [-4.47, -7.742, 12.332], [-3.874, -2.581, 12.332], [-7.549, -13.764, 11.579], [-1.391, -1.72, 11.579], [-6.953, -8.602, 11.579], [-2.583, -12.043, 11.579], [-3.576, 0.0, 11.579], [-6.357, -3.441, 11.579], [-1.987, -6.882, 11.579], [-4.768, -10.323, 11.579], [-4.172, -5.161, 11.579], [-6.158, -12.043, 9.946], [-1.788, -15.484, 9.946], [-5.563, -6.882, 9.946], [-1.192, -10.323, 9.946], [-3.973, -13.764, 9.946], [-4.967, -1.72, 9.946], [-0.596, -5.161, 9.946], [-3.377, -8.602, 9.946], [-2.781, -3.441, 9.946], [-6.456, -14.624, 9.182], [-7.45, -2.581, 9.182], [-5.86, -9.463, 9.182], [-8.642, -12.904, 9.182], [-2.483, -0.86, 9.182], [-5.265, -4.301, 9.182], [-8.046, -7.742, 9.182], [-3.675, -11.183, 9.182], [-3.079, -6.022, 9.182], [-5.066, -12.904, 7.63], [-6.059, -0.86, 7.63], [-4.47, -7.742, 7.63], [-7.251, -11.183, 7.63], [-2.881, -14.624, 7.63], [-3.874, -2.581, 7.63], [-6.655, -6.022, 7.63], [-2.285, -9.463, 7.63], [-1.689, -4.301, 7.63], [-3.576, 0.0, 7.0], [-6.357, -3.441, 7.0], [-4.768, -10.323, 7.0], [-7.549, -13.764, 7.0], [-1.391, -1.72, 7.0], [-4.172, -5.161, 7.0], [-6.953, -8.602, 7.0], [-2.583, -12.043, 7.0], [-1.987, -6.882, 7.0]]}, "structure_after_dft": {"cell_A": [[-7.152, 0.0, 0.0], [-1.788, -15.484, 0.0], [0.0, 0.0, 28.624]], "symbols": ["Ga", "Ga", "S", "S", "Ga", "Ga", "S", "S", "Ga", "Ga", "S", "S", "Ga", "Ga", "S", "S", "Ga", "Ga", "S", "S", "Ga", "Ga", "S", "S", "Ga", "Ga", "S", "S", "Ga", "Ga", "S", "S", "Ga", "Ga", "S", "S", "Ga", "Ga", "S", "S", "Os", "Os", "Os", "Os", "Os", "Os", "Os", "Os", "Os", "Os", "Os", "Os", "Os", "Os", "Os", "Os", "Os", "Os", "Os", "Os", "Os", "Os", "Os", "Os", "Os", "Os", "Os", "Os", "Os", "Os", "Os", "Os", "Os", "Os", "Os", "Os", "Os", "Os", "Os", "Os", "Os", "Os", "Os", "Os", "Os", "Os", "Os", "Os", "Os", "Os", "Os", "Os", "Os", "Os", "Os", "Os", "Os", "Os", "Os", "Os", "Os", "Os", "Os", "Os", "Os", "Os", "Os", "Os", "Os", "Os", "Os", "Os"], "positions_A": [[-12.934, -26.512, 20.439], [-12.919, -26.536, 17.986], [-12.896, -24.4, 21.427], [-12.811, -24.444, 16.876], [-9.371, -26.491, 20.583], [-9.417, -26.533, 18.179], [-9.332, -24.378, 21.557], [-9.427, -24.652, 16.812], [-11.073, -23.384, 20.368], [-11.029, -23.371, 17.925], [-11.083, -21.266, 21.304], [-10.984, -21.35, 16.606], [-12.858, -20.294, 20.149], [-12.802, -20.261, 17.69], [-12.888, -18.248, 21.254], [-12.865, -18.09, 16.605], [-7.572, -23.474, 20.329], [-7.568, -23.567, 17.878], [-7.504, -21.321, 21.226], [-7.451, -21.513, 16.793], [-9.295, -20.273, 20.177], [-9.262, -20.226, 17.721], [-9.368, -18.229, 21.286], [-9.358, -18.15, 16.563], [-11.127, -17.136, 20.193], [-11.092, -17.012, 17.715], [-11.233, -15.18, 21.454], [-11.247, -14.824, 16.781], [-7.557, -17.191, 20.29], [-7.652, -17.186, 17.847], [-7.602, -15.196, 21.508], [-7.852, -15.118, 16.816], [-9.403, -14.099, 20.531], [-9.476, -14.037, 18.128], [-9.396, -12.036, 21.615], [-9.328, -12.042, 16.971], [-5.874, -14.113, 20.399], [-5.977, -14.078, 17.934], [-5.768, -12.075, 21.546], [-5.876, -11.992, 16.924], [-1.136, -10.224, 14.618], [-3.984, -13.832, 14.591], [-0.685, -5.247, 14.57], [-3.45, -8.659, 14.574], [-6.135, -12.033, 14.577], [0.123, 0.092, 14.58], [-2.841, -3.446, 14.524], [-5.576, -6.829, 14.572], [-4.917, -1.746, 14.534], [-8.646, -12.862, 13.902], [-2.444, -0.875, 13.874], [-8.061, -7.747, 13.858], [-3.631, -11.219, 13.885], [-6.408, -14.628, 13.875], [-7.454, -2.586, 13.99], [-3.13, -6.036, 13.885], [-5.873, -9.452, 13.871], [-5.308, -4.297, 13.874], [-7.251, -11.183, 12.353], [-2.881, -14.624, 12.353], [-6.655, -6.022, 12.353], [-2.285, -9.463, 12.353], [-5.066, -12.904, 12.353], [-6.059, -0.86, 12.353], [-1.689, -4.301, 12.353], [-4.47, -7.742, 12.353], [-3.874, -2.581, 12.353], [-7.549, -13.764, 11.614], [-1.391, -1.72, 11.614], [-6.953, -8.602, 11.614], [-2.583, -12.043, 11.614], [-3.576, 0.0, 11.614], [-6.357, -3.441, 11.614], [-1.987, -6.882, 11.614], [-4.768, -10.323, 11.614], [-4.172, -5.161, 11.614], [-6.158, -12.043, 9.966], [-1.788, -15.484, 9.966], [-5.563, -6.882, 9.966], [-1.192, -10.323, 9.966], [-3.973, -13.764, 9.966], [-4.967, -1.72, 9.966], [-0.596, -5.161, 9.966], [-3.377, -8.602, 9.966], [-2.781, -3.441, 9.966], [-6.456, -14.624, 9.22], [-7.45, -2.581, 9.22], [-5.86, -9.463, 9.22], [-8.642, -12.904, 9.22], [-2.483, -0.86, 9.22], [-5.265, -4.301, 9.22], [-8.046, -7.742, 9.22], [-3.675, -11.183, 9.22], [-3.079, -6.022, 9.22], [-5.066, -12.904, 7.656], [-6.059, -0.86, 7.656], [-4.47, -7.742, 7.656], [-7.251, -11.183, 7.656], [-2.881, -14.624, 7.656], [-3.874, -2.581, 7.656], [-6.655, -6.022, 7.656], [-2.285, -9.463, 7.656], [-1.689, -4.301, 7.656], [-3.576, 0.0, 7.049], [-6.357, -3.441, 7.049], [-4.768, -10.323, 7.049], [-7.549, -13.764, 7.049], [-1.391, -1.72, 7.049], [-4.172, -5.161, 7.049], [-6.953, -8.602, 7.049], [-2.583, -12.043, 7.049], [-1.987, -6.882, 7.049]]}}, {"contact_thickness": "10 planes", "contact_strains": [0.0305, 0.0148], "area_A2": 110.74, "weight": 0.5, "values": {"electron_barrier_eV": 1.165, "hole_barrier_eV": 2.11, "work_function_of_slab_underside_eV": 5.118, "vacuum_level_change_on_adding_sheet_eV": -0.466, "rigid_work_of_separation_J_per_m2": 2.115, "spacing_between_outer_planes_A": 2.043}, "largest_force_eV_per_A": 0.024, "structure_from_learned_potential": {"cell_A": [[-7.152, 0.0, 0.0], [-1.788, -15.484, 0.0], [0.0, 0.0, 30.972]], "symbols": ["Ga", "Ga", "S", "S", "Ga", "Ga", "S", "S", "Ga", "Ga", "S", "S", "Ga", "Ga", "S", "S", "Ga", "Ga", "S", "S", "Ga", "Ga", "S", "S", "Ga", "Ga", "S", "S", "Ga", "Ga", "S", "S", "Ga", "Ga", "S", "S", "Ga", "Ga", "S", "S", "Os", "Os", "Os", "Os", "Os", "Os", "Os", "Os", "Os", "Os", "Os", "Os", "Os", "Os", "Os", "Os", "Os", "Os", "Os", "Os", "Os", "Os", "Os", "Os", "Os", "Os", "Os", "Os", "Os", "Os", "Os", "Os", "Os", "Os", "Os", "Os", "Os", "Os", "Os", "Os", "Os", "Os", "Os", "Os", "Os", "Os", "Os", "Os", "Os", "Os", "Os", "Os", "Os", "Os", "Os", "Os", "Os", "Os", "Os", "Os", "Os", "Os", "Os", "Os", "Os", "Os", "Os", "Os", "Os", "Os", "Os", "Os", "Os", "Os", "Os", "Os", "Os", "Os", "Os", "Os", "Os", "Os", "Os", "Os", "Os", "Os", "Os", "Os", "Os", "Os"], "positions_A": [[-12.959, -26.492, 22.835], [-12.949, -26.523, 20.371], [-12.91, -24.394, 23.848], [-12.819, -24.448, 19.243], [-9.378, -26.484, 22.921], [-9.442, -26.512, 20.486], [-9.336, -24.386, 23.931], [-9.385, -24.593, 19.169], [-11.093, -23.388, 22.768], [-11.022, -23.388, 20.301], [-11.094, -21.29, 23.77], [-10.9, -21.342, 19.093], [-12.867, -20.292, 22.631], [-12.752, -20.309, 20.15], [-12.908, -18.241, 23.739], [-12.861, -18.175, 19.066], [-7.57, -23.438, 22.74], [-7.551, -23.518, 20.264], [-7.5, -21.322, 23.733], [-7.395, -21.466, 19.174], [-9.292, -20.283, 22.688], [-9.195, -20.264, 20.233], [-9.363, -18.215, 23.754], [-9.325, -18.194, 19.128], [-11.145, -17.14, 22.68], [-11.106, -17.096, 20.192], [-11.225, -15.152, 23.892], [-11.274, -14.934, 19.16], [-7.556, -17.17, 22.739], [-7.602, -17.162, 20.274], [-7.608, -15.154, 23.918], [-7.827, -15.106, 19.199], [-9.414, -14.094, 22.898], [-9.507, -14.068, 20.458], [-9.4, -12.025, 23.972], [-9.387, -12.052, 19.34], [-5.858, -14.095, 22.807], [-5.958, -14.099, 20.316], [-5.792, -12.05, 23.946], [-5.89, -12.007, 19.291], [-1.148, -10.246, 16.958], [-3.967, -13.826, 16.939], [-0.694, -5.225, 16.909], [-3.436, -8.648, 16.925], [-6.126, -12.03, 16.928], [0.106, 0.06, 16.919], [-2.832, -3.435, 16.873], [-5.592, -6.83, 16.925], [-4.929, -1.731, 16.878], [-8.632, -12.875, 16.222], [-2.455, -0.874, 16.201], [-8.067, -7.741, 16.196], [-3.65, -11.213, 16.215], [-6.417, -14.624, 16.205], [-7.452, -2.581, 16.266], [-3.127, -6.03, 16.201], [-5.865, -9.448, 16.209], [-5.304, -4.29, 16.201], [-7.251, -11.183, 14.68], [-2.881, -14.624, 14.68], [-6.655, -6.022, 14.68], [-2.285, -9.463, 14.68], [-5.066, -12.904, 14.68], [-6.059, -0.86, 14.68], [-1.689, -4.301, 14.68], [-4.47, -7.742, 14.68], [-3.874, -2.581, 14.68], [-7.549, -13.764, 13.914], [-1.391, -1.72, 13.914], [-6.953, -8.602, 13.914], [-2.583, -12.043, 13.914], [-3.576, 0.0, 13.914], [-6.357, -3.441, 13.914], [-1.987, -6.882, 13.914], [-4.768, -10.323, 13.914], [-4.172, -5.161, 13.914], [-6.158, -12.043, 12.311], [-1.788, -15.484, 12.311], [-5.563, -6.882, 12.311], [-1.192, -10.323, 12.311], [-3.973, -13.764, 12.311], [-4.967, -1.72, 12.311], [-0.596, -5.161, 12.311], [-3.377, -8.602, 12.311], [-2.781, -3.441, 12.311], [-6.456, -14.624, 11.556], [-7.45, -2.581, 11.556], [-5.86, -9.463, 11.556], [-8.642, -12.904, 11.556], [-2.483, -0.86, 11.556], [-5.265, -4.301, 11.556], [-8.046, -7.742, 11.556], [-3.675, -11.183, 11.556], [-3.079, -6.022, 11.556], [-5.066, -12.904, 9.957], [-6.059, -0.86, 9.957], [-4.47, -7.742, 9.957], [-7.251, -11.183, 9.957], [-2.881, -14.624, 9.957], [-3.874, -2.581, 9.957], [-6.655, -6.022, 9.957], [-2.285, -9.463, 9.957], [-1.689, -4.301, 9.957], [-3.576, 0.0, 9.183], [-6.357, -3.441, 9.183], [-4.768, -10.323, 9.183], [-7.549, -13.764, 9.183], [-1.391, -1.72, 9.183], [-4.172, -5.161, 9.183], [-6.953, -8.602, 9.183], [-2.583, -12.043, 9.183], [-1.987, -6.882, 9.183], [-3.973, -13.764, 7.629], [-4.967, -1.72, 7.629], [-3.377, -8.602, 7.629], [-6.158, -12.043, 7.629], [-1.788, -15.484, 7.629], [-2.781, -3.441, 7.629], [-5.563, -6.882, 7.629], [-1.192, -10.323, 7.629], [-0.596, -5.161, 7.629], [-2.483, -0.86, 7.0], [-5.265, -4.301, 7.0], [-3.675, -11.183, 7.0], [-6.456, -14.624, 7.0], [-7.45, -2.581, 7.0], [-3.079, -6.022, 7.0], [-5.86, -9.463, 7.0], [-8.642, -12.904, 7.0], [-8.046, -7.742, 7.0]]}, "structure_after_dft": {"cell_A": [[-7.152, 0.0, 0.0], [-1.788, -15.484, 0.0], [0.0, 0.0, 30.972]], "symbols": ["Ga", "Ga", "S", "S", "Ga", "Ga", "S", "S", "Ga", "Ga", "S", "S", "Ga", "Ga", "S", "S", "Ga", "Ga", "S", "S", "Ga", "Ga", "S", "S", "Ga", "Ga", "S", "S", "Ga", "Ga", "S", "S", "Ga", "Ga", "S", "S", "Ga", "Ga", "S", "S", "Os", "Os", "Os", "Os", "Os", "Os", "Os", "Os", "Os", "Os", "Os", "Os", "Os", "Os", "Os", "Os", "Os", "Os", "Os", "Os", "Os", "Os", "Os", "Os", "Os", "Os", "Os", "Os", "Os", "Os", "Os", "Os", "Os", "Os", "Os", "Os", "Os", "Os", "Os", "Os", "Os", "Os", "Os", "Os", "Os", "Os", "Os", "Os", "Os", "Os", "Os", "Os", "Os", "Os", "Os", "Os", "Os", "Os", "Os", "Os", "Os", "Os", "Os", "Os", "Os", "Os", "Os", "Os", "Os", "Os", "Os", "Os", "Os", "Os", "Os", "Os", "Os", "Os", "Os", "Os", "Os", "Os", "Os", "Os", "Os", "Os", "Os", "Os", "Os", "Os"], "positions_A": [[-12.86, -26.42, 22.727], [-12.782, -26.473, 20.269], [-12.852, -24.298, 23.681], [-12.744, -24.431, 19.214], [-9.314, -26.35, 22.878], [-9.338, -26.328, 20.464], [-9.316, -24.241, 23.838], [-9.342, -24.476, 19.05], [-11.052, -23.242, 22.614], [-10.97, -23.235, 20.153], [-11.054, -21.145, 23.506], [-11.192, -21.483, 18.498], [-12.806, -20.192, 22.343], [-12.565, -20.217, 19.9], [-12.872, -18.111, 23.363], [-12.734, -18.002, 18.859], [-7.545, -23.364, 22.633], [-7.482, -23.573, 20.225], [-7.564, -21.15, 23.237], [-7.178, -21.611, 19.131], [-9.416, -20.267, 21.95], [-8.888, -20.019, 19.409], [-9.348, -18.237, 23.27], [-9.393, -17.186, 18.407], [-11.072, -17.039, 22.358], [-11.131, -16.715, 19.92], [-11.115, -15.055, 23.608], [-11.192, -14.507, 19.139], [-7.551, -17.115, 22.291], [-7.743, -17.877, 19.982], [-7.57, -15.143, 23.618], [-7.634, -14.931, 19.156], [-9.307, -13.918, 22.698], [-9.251, -13.801, 20.267], [-9.32, -11.927, 23.901], [-9.167, -11.752, 19.055], [-5.805, -13.99, 22.678], [-5.936, -13.829, 20.262], [-5.713, -11.951, 23.829], [-5.794, -11.786, 19.223], [-1.189, -10.315, 17.048], [-3.974, -13.788, 16.909], [-0.651, -5.195, 17.004], [-3.465, -8.695, 16.903], [-6.12, -12.023, 16.902], [0.111, 0.052, 16.968], [-2.879, -3.441, 16.869], [-5.598, -6.871, 16.902], [-4.913, -1.746, 16.863], [-8.631, -12.89, 16.203], [-2.479, -0.839, 16.175], [-8.031, -7.764, 16.19], [-3.644, -11.205, 16.196], [-6.417, -14.613, 16.197], [-7.471, -2.591, 16.242], [-3.093, -6.042, 16.243], [-5.88, -9.454, 16.196], [-5.293, -4.297, 16.206], [-7.251, -11.183, 14.682], [-2.881, -14.624, 14.682], [-6.655, -6.022, 14.682], [-2.285, -9.463, 14.682], [-5.066, -12.904, 14.682], [-6.059, -0.86, 14.682], [-1.689, -4.301, 14.682], [-4.47, -7.742, 14.682], [-3.874, -2.581, 14.682], [-7.549, -13.764, 13.928], [-1.391, -1.72, 13.928], [-6.953, -8.602, 13.928], [-2.583, -12.043, 13.928], [-3.576, 0.0, 13.928], [-6.357, -3.441, 13.928], [-1.987, -6.882, 13.928], [-4.768, -10.323, 13.928], [-4.172, -5.161, 13.928], [-6.158, -12.043, 12.331], [-1.788, -15.484, 12.331], [-5.563, -6.882, 12.331], [-1.192, -10.323, 12.331], [-3.973, -13.764, 12.331], [-4.967, -1.72, 12.331], [-0.596, -5.161, 12.331], [-3.377, -8.602, 12.331], [-2.781, -3.441, 12.331], [-6.456, -14.624, 11.571], [-7.45, -2.581, 11.571], [-5.86, -9.463, 11.571], [-8.642, -12.904, 11.571], [-2.483, -0.86, 11.571], [-5.265, -4.301, 11.571], [-8.046, -7.742, 11.571], [-3.675, -11.183, 11.571], [-3.079, -6.022, 11.571], [-5.066, -12.904, 9.981], [-6.059, -0.86, 9.981], [-4.47, -7.742, 9.981], [-7.251, -11.183, 9.981], [-2.881, -14.624, 9.981], [-3.874, -2.581, 9.981], [-6.655, -6.022, 9.981], [-2.285, -9.463, 9.981], [-1.689, -4.301, 9.981], [-3.576, 0.0, 9.225], [-6.357, -3.441, 9.225], [-4.768, -10.323, 9.225], [-7.549, -13.764, 9.225], [-1.391, -1.72, 9.225], [-4.172, -5.161, 9.225], [-6.953, -8.602, 9.225], [-2.583, -12.043, 9.225], [-1.987, -6.882, 9.225], [-3.973, -13.764, 7.656], [-4.967, -1.72, 7.656], [-3.377, -8.602, 7.656], [-6.158, -12.043, 7.656], [-1.788, -15.484, 7.656], [-2.781, -3.441, 7.656], [-5.563, -6.882, 7.656], [-1.192, -10.323, 7.656], [-0.596, -5.161, 7.656], [-2.483, -0.86, 7.048], [-5.265, -4.301, 7.048], [-3.675, -11.183, 7.048], [-6.456, -14.624, 7.048], [-7.45, -2.581, 7.048], [-3.079, -6.022, 7.048], [-5.86, -9.463, 7.048], [-8.642, -12.904, 7.048], [-8.046, -7.742, 7.048]]}}], "notes_on_the_results": {"notes": ["in the second cell, the atoms of the sheet's lowest plane differ in height by 0.8 Å, so the barriers are means over unlike places", "a bond in the sheet has changed by over 10%, so the barriers only say where the free sheet's edges would lie"]}, "run_times": ["starting structure from the learned potential PET-MAD, 2 runs (112 to 130 atoms): 93 to 131 s each on 16 vCPUs (AMD EPYC).", "r²SCAN+rVV10 relaxation in our DFT code, 3 runs (112 to 130 atoms): 1,205 to 2,861 s each on 60 vCPUs (AMD EPYC).", "r²SCAN+rVV10 single point in our DFT code, 2 runs (112 to 130 atoms): 156 to 315 s each on 60 vCPUs (AMD EPYC).", "r²SCAN+rVV10 single points on the whole and its two parts in our DFT code, 2 runs (112 to 130 atoms): 161 to 447 s each on 60 vCPUs (AMD EPYC)."]}